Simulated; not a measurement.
{"formula": "MnZnSb", "space_group": "P2_1/m", "property": "orbital make-up of the electronic states", "method": {"name": "r²SCAN, with Löwdin's projections of the states", "program": "our DFT code", "known_error": "In our tests on 61 crystals, our DFT code and VASP agreed within 0.05 eV on a centre and 1 point on a share nine times in ten, but another choice of orbitals often changes a share by 10 to 60% of itself, and typically moves a centre by 0.1 eV, or by 0.3 for an early metal's d and 0.7 for a metal's p."}, "notes": ["Our DFT code projects the states on free atoms' orbitals, made orthogonal by Löwdin's method, and our own script averages over energy, so counts and shares are approximate.", "A shell's centre is the mean energy of the middle 80% of its filled states, over all its element's atoms, and its marks are the means around their 10% and 90% points. Its count includes its share of the bonds, so a formally empty shell has one too.", "In our tests against measurement (in arXiv:1505.05245 and arXiv:2007.11150), r²SCAN put the d states of Zn and Cd 1.6 to 3.2 eV too high.", "Energies are from the Fermi level, and states are counted down to −12 eV, or −17 for Zn 3d, Sb 5s and Sb 5p. A shell may have gaps between its marks, so its centre is a mean and needn't be a level. Weight in a distant band can pull a mark far out, and the centre too.", "Densities of states are of both spins, and are converged to about 5%, except beside narrow peaks and in dips. Those at the Fermi level are averaged over about 0.1 eV, so beside a steep edge they take in its tail.", "The rest of the states lies in shells that aren't named, such as most elements' outer s, or in no orbital, as between the atoms. Most metals' empty p shells aren't projected on, so their neighbours' counts and shares take in part of that weight.", "These states are calculated without spin–orbit coupling, which would split Sb 5p.", "The remaining notes are on the crystal's structure and ground state.", "r²SCAN can give a metal moments that are too large, or that the real one lacks, and can choose the wrong order.", "r²SCAN's large moments on Mn made several metals' volumes over 5% too large in our tests."], "caution": "The crystal's structure or ground state is in some doubt; see the notes after the results.", "values": {"filled_shells": {"Mn 3d": {"electrons_per_atom": 5.8, "centre_eV": -3.12, "lower_mark_eV": -4.8, "upper_mark_eV": -1.2}, "Zn 3d": {"electrons_per_atom": 10.0, "centre_eV": -7.84, "lower_mark_eV": -8.0, "upper_mark_eV": -7.6}, "Sb 5s": {"electrons_per_atom": 1.8, "centre_eV": -9.99, "lower_mark_eV": -11.4, "upper_mark_eV": -4.7}, "Sb 5p": {"electrons_per_atom": 4.2, "centre_eV": -3.58, "lower_mark_eV": -6.7, "upper_mark_eV": -1.2}}, "states_at_the_fermi_level_per_eV_per_atom": 0.4, "mean_states_per_eV_per_atom_in_ranges_from_the_fermi_level": {"−1.5 to 0 eV": 0.39, "−0.3 to 0 eV": 0.29, "0 to 0.3 eV": 0.34, "0 to 1.5 eV": 0.56}, "shares_at_the_fermi_level_percent": {"Mn 3d": 61, "Sb 5p": 18, "Sb 5s": 1, "Zn 3d": 1, "the rest": 20}, "states_at_the_fermi_level_per_eV_per_atom_of_its_element": {"Mn 3d": 0.72, "Zn 3d": 0.008, "Sb 5s": 0.015, "Sb 5p": 0.21}}, "structure": {"cell": {"a": 4.337, "b": 4.227, "c": 6.192, "beta": 91.81}, "sites": [["Mn", "2e", 0.2269, 0.25, 0.4994], ["Zn", "2e", 0.7369, 0.25, 0.2258], ["Sb", "2e", 0.7242, 0.25, 0.7881]], "relaxed_in": "r²SCAN", "starting_structure": "a calculated one from the Open Quantum Materials Database"}, "ground_state": {"method": "r²SCAN", "program": "our DFT code", "energy_above_hull_meV_per_atom": 38, "magnetic_order": "antiferromagnetic"}, "notes_on_the_results": {"notes": ["Within 1.5 eV of the Fermi level the density of states, per eV and atom and averaged over about 0.1 eV, is highest (0.82) at the upper end of that range. Within 1.5 eV of the Fermi level it is lowest (0.22) at −0.45 eV.", "The remaining notes are on the crystal's structure and ground state.", "The crystal's relaxation began in space group P4/nmm with 6 atoms in the primitive cell, and didn't keep that symmetry.", "Against the structure on which the magnetic orders were first compared, the lowest one's relaxation strains the crystal by up to 3.0% and shifts atoms by up to 0.11 Å."]}, "run_times": {"this_property": ["Our DFT code, r²SCAN single point with density of states (12 atoms, 216 k-points, 1,408-point k-mesh for the density of states, spin-polarised): 58 s on 16 vCPUs (AMD EPYC)."]}}